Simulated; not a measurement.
{"formula": "Ge2SiAs3", "space_group": "C2/m", "property": "point defect", "of": {"defect": "Ge vacancy", "site": ["Ge", "4i", 0.2598, 0, 0.7049]}, "method": {"name": "r²SCAN+rVV10 supercell at one k-point, searched from several starting structures in PBEsol, corrected for its size, and set against HSE06's band edges", "program": "VASP 6.6.1, with our DFT code for the band edges and the permittivity, and pydefect 0.10.1 for the correction"}, "notes": ["Charges from +2 to −4 were calculated, in a supercell of 48 atoms whose images lie 9.8 Å apart. There, at one mean-value k-point, away from Γ, VASP relaxed 23 defect structures with PBEsol, and then, with r²SCAN+rVV10, the best at each charge that the defect held. A relaxation stops, often at its first step in the second functional, once it is predicted to gain under 4 meV more in the first or 8 meV in the second, and that gain is counted. One that runs out of steps may have up to 50 meV left. The size correction (after Kumagai and Oba) uses a static permittivity of 10.0 to 13.4 by axis. Of two sites it is on the one that is lowest at a charge of 0, by 0.84 eV in PBEsol. Its other charges were started only there, and on another site its levels may differ.", "Two or more of the vacancy's holes can bond the anions around it in many ways, and the search began from few of those. In our tests on cations' vacancies a wider one lowered some states by over 1 eV, and changed the stable charges of 25 of 38, mostly by adding a positive one low in the gap. So at the charges that hold that many holes the energy may be too high, and a stable charge or a level may be missing or wrong."], "caution": "Some of these results are doubtful; see the notes after them.", "values": {"host_band_gap_eV": 1.1, "stable_charges": [0, -1], "further_charges_may_be_stable": true, "transition_levels": [{"charges": "0/-1", "above_valence_band_eV": null, "below_conduction_band_eV": null}], "formation_energy_with_fermi_level_at_valence_band_top_eV": {"0": null, "-1": 1.97, "-2": 3.16, "-3": 5.07}, "formation_energy_with_fermi_level_in_mid_gap_eV": 1.42, "growth_for_these_energies": {"favours_the_defect": "most", "chemical_potentials_from_elements_at_0_K_eV": {"Ge": -0.03}, "in_equilibrium_with": ["solid GeAs from the Materials Project", "solid GeSi₂As₃ from OQMD", "solid SiAs₂ from the Materials Project"]}, "opposite_growth": {"chemical_potentials_from_elements_at_0_K_eV": {"Ge": 0.0}, "in_equilibrium_with": ["elemental Ge"], "adds_to_formation_energy_eV": 0.03}, "unpaired_electrons": {"-1": 1}}, "structure": {"cell": {"a": 16.115, "b": 3.741, "c": 9.607, "beta": 104.11}, "sites": [["Ge", "4i", 0.0685, 0, 0.0895], ["Ge", "4i", 0.2598, 0, 0.7049], ["Si", "4i", 0.371, 0, 0.5799], ["As", "4i", 0.0385, 0, 0.3313], ["As", "4i", 0.3406, 0, 0.3256], ["As", "4i", 0.3428, 0, 0.9547]], "relaxed_in": "r²SCAN+rVV10", "starting_structure": "a calculated one, made by putting other elements into a structure from the Materials Project or the Crystallography Open Database and relaxing it with the learned potential PET-OMat"}, "ground_state": {"method": "r²SCAN+rVV10", "program": "our DFT code", "energy_above_hull_meV_per_atom": 4, "magnetic_order": "none"}, "notes_on_the_results": {"notes": ["Aligned by the mean electrostatic potential, HSE06's valence-band top lies 0.11 eV below r²SCAN+rVV10's, and its conduction-band bottom 0.22 eV above r²SCAN+rVV10's, whose gap is 0.77 eV with the supercell's settings. Unless it is said below, a deep level stays put while those edges move, so its depth changes by that edge's shift.", "The level (0/−1) isn't given: a further hole may well be held like the one before it, but this method can't show how deeply. It isn't known whether the defect can turn positive.", "At a charge of −1, with one unpaired electron and 56% of the atoms' spin on two Ge and one As, one Si atom nearby moves 2.3 Å, into the empty site, and then has 4 As at 2.38 to 2.41 Å, and 7 atoms have between them formed 3 As–Si bonds of 2.38 Å and 2 As–As bonds of 2.48 to 2.52 Å.", "At a charge of −2 it or the atoms near it can rearrange, but the best such structure that was found misses being stable by 0.09 eV where it comes nearest: one Si atom nearby moves 1.3 Å towards the site, and then has 6 As at 2.51 to 2.76 Å.", "These energies put the crystal 4 meV per atom above its competing phases of other formulas, which is within the functional's error, so it is taken as level with them, which narrows the chemical potentials' range or fixes them.", "These further numbers aren't settled. By r²SCAN+rVV10's own states, at +2, +1, 0, −1, −2, −3 and −4, (0/−1) lies 0.56 eV inside the valence band.", "These numbers aren't settled, and are only for information. With the Fermi level at the valence-band top, the formation energy came out at 1.93 eV or less at a charge of 0. A bound isn't a run's energy, but that of the next charge with a weakly bound carrier added.", "With the Fermi level at the valence-band top, the formation energy is 3.40 eV at a charge of +2, 2.95 eV at +1 and 7.22 eV at −4. By these runs those charges are never stable, and in a larger cell the defect may not keep them.", "At a charge of −3, where it isn't stable, the last carriers may be the band's own, which only so small a cell holds near the defect. The size correction reaches 1.8 eV, so the energy at a charge of −3 is less sure. At a charge of −1 it has in effect become Si on Ge's site beside a vacancy of Si. No barrier to that change was calculated, so a plain vacancy may persist, with other levels. Only the nearest neighbours are listed, so longer bonds may be left out.", "The remaining notes are on the crystal's structure and ground state.", "At its size, the gap in r²SCAN+rVV10 is typically 20 to 40% too narrow, by our tests, and can be under half the real one."], "on_the_method": {"known_error": "This sort of defect wasn't checked systematically, but donors' levels deeper than 0.1 eV were 0.4 eV from measured ones on average, and anion vacancies' 0.6 eV; formation energies were 0.5 eV off for Schottky and Frenkel pairs, nearly all in halides, and a like calculation of neutral oxygen vacancies was 0.8 eV off."}}, "run_times": {"this_property": ["Our DFT code, r²SCAN single point, 2 runs (12 atoms): 9 s (36 k-points) and 20 s (144 k-points) on 4 vCPUs (AMD EPYC).", "Our DFT code, r²SCAN single point with band energies (12 atoms, 96 k-points, bands at 140 k-points): 13 s on 16 vCPUs (AMD EPYC).", "Our DFT code, r²SCAN single point with band energies, 2 runs (12 atoms, 96 k-points): 17 s (bands at 14 k-points) and 18 s (bands at 15 k-points) on 4 vCPUs (AMD EPYC).", "Our DFT code, HSE06 single point with band energies (12 atoms, 60 k-points, bands at 6 k-points): 4.5 min on 16 vCPUs (Intel Xeon).", "Our DFT code, r²SCAN single point with band energies (12 atoms, 81 k-points, bands at 4 k-points): 16 s on 4 vCPUs (Intel Xeon).", "Our DFT code, r²SCAN DFPT Γ-point phonons, permittivity and Born charges with their ground state (12 atoms, 96 k-points, 432-point k-mesh for the density and further k-points of its own for the field's response): 5.2 min on 16 vCPUs (Intel Xeon).", "pydefect, finite-size charge corrections, 24 runs: 2 to 3 s each on 4 vCPUs (AMD EPYC), summing to 57 s.", "Its runs, timed or not, include those on the perfect crystal, and any on an element, but not those behind its hull of competing phases."]}}